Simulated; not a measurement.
{"formula": "ScSb3Te6", "space_group": "R-3m", "property": "a calculation that gave no result", "of": {"calculation": "a search for hops corrected by DFT", "settings": {"ion": "Te", "by": "vacancy", "directions": 3}}, "method": {"name": "a search for hops corrected by DFT, for the crystal as relaxed in r²SCAN+rVV10", "program": "UPET 0.3.1, and the DFT code"}, "notes": ["The remaining notes are on the crystal's structure and ground state.", "Without spin–orbit coupling, a narrow gap in r²SCAN+rVV10 of a compound of Sb, Te, Hg or Tl can be too wide as well as too narrow."], "structure": {"cell": {"a": 8.486, "c": 31.159}, "sites": [["Sc", "6c", 0, 0, 0.3897], ["Sb", "18h", 0.166, 0.834, 0.9348], ["Te", "3a", 0, 0, 0], ["Te", "6c", 0, 0, 0.2133], ["Te", "9e", 0.5, 0, 0], ["Te", "18h", 0.1575, 0.8425, 0.5524]], "relaxed_in": "r²SCAN+rVV10", "starting_structure": "an ordered model of a disordered alloy, made by putting other elements into a structure from the Materials Project or the Crystallography Open Database and relaxing it with the learned potential PET-OMat"}, "ground_state": {"method": "r²SCAN+rVV10", "program": "dft", "energy_above_hull_meV_per_atom": 8, "magnetic_order": "none"}, "notes_on_the_results": {"notes": ["No barrier is given for Te by vacancies in all three directions, since DFT didn't settle the saddle in 10 steps from the learned potential's structure. The search ran in the learned potential PET-MAD, in a supercell of 80 atoms that repeats every 14.3 Å, with the crystal's lattice held. The vacancy is made by removing Te²⁻, against a uniform background charge. As the potential relaxes it in this supercell, without DFT, the vacancy is lowest at Te1. It is 0.08 eV higher at Te2, 0.73 eV higher at Te4 and 1.05 eV higher at Te3. In r²SCAN+rVV10, Te2 is the lowest, and Te1 is 0.12 eV higher. Energies are counted from the vacancy's lowest form, and the potential's values, in the same supercell, are in brackets. Those values and all of the potential's other figures below come from structures that the potential relaxed and DFT didn't. The potential's figures are counted from its own lowest form, which it puts 0.08 eV below the one that is lowest in r²SCAN+rVV10. The vacancy's hops calculated in r²SCAN+rVV10 are one from Te2 to Te4, of 4.25 Å, with its saddle at 1.67 eV (1.79); one from Te1 to Te4, of 4.40 Å, at 2.10 eV (2.30); one from Te2 to Te1, of 6.16 Å, at 2.84 eV (2.48). DFT's steps broke off before they had settled the saddle at 2.84 eV, so that energy is only the last step's, and is no result. The potential's own energies, on structures that it relaxed and DFT didn't, give 2.30 eV in this supercell. Taken as they stand, DFT's give a path in all three directions at 2.10 eV. That figure comes from a run that broke down, so it is no result. The path also needs 1 other kind of hop, with a lower saddle, which only the potential calculated. In the supercell the potential has 1.70 eV for the saddle that limits its own easiest path, and on the same structures, with no atom moved, a second potential, PET-OMat, has 1.33 eV."]}, "run_times": {"this_calculation": ["The learned potential PET-MAD, relaxations and nudged elastic bands for a vacancy's hops, then single points of the smaller cell in PET-OMat (79 atoms, at least 10 paths, minima and saddles relaxed again with 319 atoms): 30 min on 16 vCPUs (AMD EPYC).", "The learned potential PET-MAD, finite-difference Hessian to precondition DFT's steps, 5 runs (79 atoms): 56 to 65 s each on 4 vCPUs (AMD EPYC), summing to 5.0 min.", "r²SCAN+rVV10 single point, 20 runs (79 atoms, 4 k-points, charged cell): 17 to 46 s each on 16 vCPUs (AMD EPYC), summing to 10 min.", "Together these used 11 vCPU-hours."]}}